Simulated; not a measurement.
{"formula": "CoAuF5", "space_group": "C2/c", "property": "refractive index and optical absorption", "method": {"name": "r²SCAN+U by independent particles, moved to HSE06's gap, without excitons, local fields, phonons or spin–orbit coupling", "program": "dft", "known_error": "We have no test on magnets, and in our tests on 54 other crystals with direct gaps over 1.2 eV, it missed the refractive index measured below the gap by 3% on average."}, "notes": ["In a magnet one shift for all transitions is crude, and those within an ion's own shell, which colour many such crystals, are missing. If p, d or f levels of Au form a band edge, spin–orbit coupling mixes them, which can brighten a weak or forbidden transition, though not one that parity forbids, and can shrink the spread between polarisations.", "The onsets share the error of HSE06's gap. In our tests on 44 magnetic insulators of 3d metals, HSE06 missed the measured gap, mostly an edge of absorption, by 0.7 eV on average, and was usually too wide.", "Coordinates of k are in the reciprocal axes of the conventional cell.", "The remaining notes are on the crystal's structure and ground state.", "In our tests on five chlorides and bromides, the gap in r²SCAN with a U was up to 1.5 eV too narrow. We have tested no fluoride, whose gap may be several eV too narrow.", "r²SCAN+U can choose the wrong magnetic order, or give one to a crystal that really has none."], "values": {"refractive_index_at_long_wavelengths": 1.85, "electronic_permittivity": 3.44, "refractive_index_at_589_nm": 2.31, "refractive_index_at_589_nm_by_polarisation": {"nearly perpendicular to the ab plane": 1.65, "along b": 2.5, "at 6° from a": 2.66}, "birefringence_at_long_wavelengths": 0.456, "birefringence_at_589_nm": 1.007, "abbe_number": null, "onset_of_direct_absorption_at_1_per_μm_eV": 2.13, "onset_above_band_gap_eV": 0.06, "onset_of_direct_absorption_at_10_per_μm_eV": 2.23, "direct_absorption_at_589_nm_per_μm": 0, "efficiency_of_an_ideal_solar_cell_0.5_μm_thick_by_direct_absorption_percent": 18.1}, "structure": {"cell": {"a": 7.234, "b": 7.586, "c": 7.631, "beta": 109.59}, "sites": [["Co", "4a", 0, 0, 0], ["Au", "4b", 0, 0.5, 0], ["F", "4e", 0, 0.0536, 0.25], ["F", "8f", 0.0487, 0.2568, 0.9499], ["F", "8f", 0.2034, 0.4355, 0.3969]], "relaxed_in": "r²SCAN+U (U = 2.3 eV on Co)", "starting_structure": "a guess, made by putting other elements into another crystal's structure, and relaxing or resizing it with learned potentials"}, "ground_state": {"method": "r²SCAN+U", "program": "dft", "energy_above_hull_meV_per_atom": 17, "magnetic_order": "antiferromagnetic"}, "notes_on_the_results": {"notes": ["Every transition is moved up by 0.88 eV, which makes the least direct gap 2.13 eV, as in HSE06. The band gap in HSE06 is 2.06 eV, and without phonons nothing is absorbed between the two.", "The transition across r²SCAN+U's least direct gap, at the zone-boundary point k = (0, 1, 0), is forbidden or nearly so: its Kane energy 2|p|²/m is under 0.01 eV. No transition at that point up to 3.0 eV higher has a mean Kane energy of 1 eV.", "Some polarisation reaches 1 per μm at 2.13 eV, and at 2.27 eV all of them do, a spread of 0.14 eV. The first polarisation lies along a and the last perpendicular to the ab plane, 87° apart.", "Up to 9 eV, the mean ε₂, smoothed by 0.1 eV, has 6 peaks, of which the lowest in energy and the most prominent are 3.3 at 2.5 eV, 2.5 at 3.7 eV, 1.0 at 4.9 eV and 4.4 at 7.5 eV.", "The mean index doesn't rise from 656 nm to 486, where it is 2.07 and 1.92, so it has no Abbe number.", "Sunlight (AM1.5G) offers 13.2 mA/cm² above the band gap of 2.06 eV, of which a film 500 nm thick on a mirror, with no reflection at its front, absorbs 11.2 by direct transitions. With only the radiative loss of a perfect absorber with that gap, a film's efficiency would be 18.1%."]}, "run_times": {"this_property": ["HSE06 single point with band energies (14 atoms, 45 k-points, bands at 6 k-points, spin-polarised): 69 s on 16 vCPUs (AMD EPYC).", "r²SCAN+U single point with independent-particle optics (14 atoms, 192 k-points, 124 bands, k·p interpolation between the k-points, spin-polarised): 81 s on 16 vCPUs (AMD EPYC).", "r²SCAN+U single point with independent-particle optics (14 atoms, 192 k-points, 1 k-point for the optics, 29 empty bands, spin-polarised): 77 s on 16 vCPUs (AMD EPYC).", "Together these used 61 vCPU-minutes."]}}